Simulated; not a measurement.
{"formula": "Tm2Te3", "space_group": "Fddd", "property": "orbital make-up of the electronic states", "method": {"name": "r²SCAN+rVV10, with Löwdin's projections of the states", "program": "our DFT code", "known_error": "In our tests on 61 crystals, our DFT code and VASP agreed within 0.05 eV on a centre and 1 point on a share nine times in ten, but another choice of orbitals often changes a share by 10 to 60% of itself, and typically moves a centre by 0.1 eV, or by 0.3 for an early metal's d and 0.7 for a metal's p."}, "notes": ["Our DFT code projects the states on free atoms' orbitals, made orthogonal by Löwdin's method, and our own script averages over energy, so counts and shares are approximate.", "A shell's centre is the mean energy of the middle 80% of its filled states, over all its element's atoms, and its marks are the means around their 10% and 90% points. Its count includes its share of the bonds, so a formally empty shell has one too.", "Energies are from the valence-band top, and states are counted down to −17 eV. A shell may have gaps between its marks, so its centre is a mean and needn't be a level. Weight in a distant band can pull a mark far out, and the centre too.", "The shares of the highest filled and the lowest empty state are means over any states that are degenerate with them. Those within 0.3 eV can differ, since a flatter band nearby can outweigh that state.", "The rest of the states lies in shells that aren't named, such as most elements' outer s, or in no orbital, as between the atoms. Most metals' empty p shells aren't projected on, so their neighbours' counts and shares take in part of that weight.", "The d shell of Tm is wide enough to take in part of the neighbours' states, so its weight in the filled states can be too high.", "These states are calculated without spin–orbit coupling, which would split Te 5p.", "The remaining notes are on the crystal's structure and ground state.", "Tm is calculated as trivalent, with its 4f electrons held in the core, so their moment and levels are left out. Its PAW file is pslibrary's, regenerated with an added f projector that was set by agreement with VASP.", "Tm's empty 4f level may really lie below the conduction band, and narrow the gap.", "Without spin–orbit coupling, a narrow gap in r²SCAN+rVV10 of a compound of Sb, Te, Hg or Tl can be too wide as well as too narrow.", "With spin–orbit coupling a gap in r²SCAN+rVV10 is usually too narrow, so it needn't be nearer the real one than the gap without.", "The ground state's values with spin–orbit coupling are our DFT code's without it, plus the changes that VASP finds in r²SCAN, since our DFT code can't add it with our PAW files that hold 4f electrons in the core."], "caution": "The crystal's structure or ground state is in some doubt; see the notes after the results.", "structure": {"origin_choice": 2, "cell": {"a": 8.553, "b": 12.073, "c": 25.591}, "sites": [["Tm", "16g", 0.125, 0.125, 0.0422], ["Tm", "16g", 0.125, 0.125, 0.3753], ["Te", "16e", 0.378, 0.125, 0.125], ["Te", "32h", 0.1245, 0.3756, 0.2082]], "relaxed_in": "r²SCAN+rVV10", "starting_structure": "a calculated one from the Materials Project"}, "values": {"filled_shells": {"Tm 5d": {"electrons_per_atom": 1.9, "centre_eV": null, "lower_mark_eV": null, "upper_mark_eV": -1.2}, "Te 5s": {"electrons_per_atom": 1.7, "centre_eV": -10.65, "lower_mark_eV": -11.1, "upper_mark_eV": -9.5}, "Te 5p": {"electrons_per_atom": 4.6, "centre_eV": -2.2, "lower_mark_eV": -3.7, "upper_mark_eV": -0.9}}, "shares_within_0.3_eV_of_the_valence_band_top_percent": {"Te 5p": 92, "Tm 5d": 6, "the rest": 1}, "shares_within_0.3_eV_of_the_conduction_band_bottom_percent": {"Tm 5d": 88, "Te 5p": 7, "the rest": 5}, "shares_of_the_highest_filled_state_percent": {"Te 5p": 98, "the rest": 1}, "shares_of_the_lowest_empty_state_percent": {"Tm 5d": 91, "Te 5p": 4, "the rest": 5}}, "ground_state": {"method": "r²SCAN+rVV10", "program": "our DFT code", "energy_above_hull_meV_per_atom": 0, "magnetic_order_without_4f_moments": "none"}, "notes_on_the_results": {"notes": ["Part of Tm 5d lies far down, among the s bands, which pull its lower mark down to −9.6 eV, and can pull its centre too, which comes out at −2.99 eV, so neither is given as a value.", "The remaining notes are on the crystal's structure and ground state.", "Learned potentials relaxed some other structures of this formula and put them higher, and DFT didn't calculate them, so one may still be lower.", "The ground state's band edges weren't searched for again with spin–orbit coupling, so its gap with that may be too wide."]}, "run_times": {"this_property": ["Our DFT code, r²SCAN+rVV10 single point with density of states (20 atoms, 5×5×5 k-mesh, 9×9×9 k-mesh for the density of states): 2.1 min on 16 vCPUs (AMD EPYC)."]}}